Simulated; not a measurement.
{"formula": "AgCoO2", "space_group": "P6_3/mmc", "property": "point defect", "of": {"defect": "interstitial O"}, "method": {"name": "r²SCAN supercell at one k-point, searched from several starting structures in PBEsol, corrected for its size, and set against HSE06's band edges", "program": "VASP 6.6.1, with our DFT code for the band edges and the permittivity, and pydefect 0.10.1 for the correction"}, "notes": ["Charges from 0 to −2 were calculated, in a supercell of 144 atoms whose images lie 8.6 Å apart. There, at one mean-value k-point, away from Γ, VASP relaxed twelve defect structures with PBEsol, and then, with r²SCAN, the best at each charge that the defect held. A relaxation stops, often at its first step in the second functional, once it is predicted to gain under 4 meV more in the first or 8 meV in the second, and that gain is counted. One that runs out of steps may have up to 50 meV left. The size correction (after Kumagai and Oba) uses a static permittivity of 11.2 to 13.1 by axis.", "O₂ is taken as no richer than at 1000 K and 1 bar, and all else is at 0 K.", "The remaining notes are on the crystal's structure and ground state.", "r²SCAN puts Cu's and Ag's filled d levels too high, so such a compound's gap is typically 0.8 to 1.5 eV too narrow, and can close."], "caution": "Some of these results are doubtful; see the notes after them.", "values": {"host_band_gap_eV": 2.76, "stable_charges": [0, -2], "further_charges_may_be_stable": true, "transition_levels": [{"charges": "0/-2", "above_valence_band_eV": 2.46, "below_conduction_band_eV": 0.29}], "formation_energy_with_fermi_level_at_valence_band_top_eV": {"0": 3.49, "-1": 6.08, "-2": 8.42}, "formation_energy_with_fermi_level_in_mid_gap_eV": 3.49, "growth_for_these_energies": {"favours_the_defect": "most", "chemical_potentials_from_elements_at_0_K_eV": {"O": -1.1}, "in_equilibrium_with": ["O₂ gas at 1000 K and 1 bar"]}, "opposite_growth": {"chemical_potentials_from_elements_at_0_K_eV": {"O": -1.21}, "in_equilibrium_with": ["elemental Ag", "solid Co₃O₄ from the Materials Project"], "adds_to_formation_energy_eV": 0.11}, "capture_of_a_carrier": {"charge_before": -2, "captures": "hole", "zero_phonon_line_eV": 2.34, "relaxation_energy_eV": 0.06, "mean_phonon_energy_meV": null, "huang_rhys_factor": null, "classical_barrier_to_nonradiative_capture_eV": null, "emission_peak_if_radiative_eV": 2.27, "emission_width_at_300_K_eV": 0.14}}, "structure": {"cell": {"a": 2.859, "c": 24.565}, "sites": [["Ag", "2a", 0, 0, 0], ["Ag", "2c", "1/3", "2/3", 0.25], ["Co", "4f", "1/3", "2/3", 0.625], ["O", "4e", 0, 0, 0.0861], ["O", "4f", "1/3", "2/3", 0.1639]], "relaxed_in": "r²SCAN", "starting_structure": "a calculated one from the Materials Project"}, "ground_state": {"method": "r²SCAN", "program": "our DFT code", "energy_above_hull_meV_per_atom": 0, "magnetic_order": "none"}, "notes_on_the_results": {"notes": ["Aligned by the mean electrostatic potential, HSE06's valence-band top lies 1.18 eV below r²SCAN's, and its conduction-band bottom 0.53 eV above r²SCAN's, whose gap is 1.04 eV with the supercell's settings. Unless it is said below, a deep level stays put while those edges move, so its depth changes by that edge's shift.", "The level (0/−2) takes more than one electron at once (negative U), and there the charge −1 lies 0.13 eV higher.", "At a charge of −2, it has 3 Ag at 1.95 to 2.02 Å. At a charge of 0, it has 1 O at 1.44 Å.", "From its element at 0 K, whatever else that would form, it costs 1.10 eV less.", "At a charge of −2 the defect can capture a hole from the valence-band top, which frees 2.34 eV. The atoms then move, by 0.8 amu^½ Å in mass-weighted distance, and give 0.06 eV to phonons, so the emission peaks at 2.27 eV. They relax too little within the cell for the phonons' energy to be told from noise, but by a classical estimate the band is 0.14 eV wide at half its height at 300 K. As it came, that energy is 44 meV, for a Huang–Rhys factor of 1.5, which is only for information. The two states' parabolas cross 19.9 eV up, which is the classical barrier to capture without light. Any error in HSE06's gap passes into these energies. This capture is at the level (−1/−2), 2.34 eV above the valence-band top and 0.42 eV below the conduction-band bottom. That isn't among the levels above, since the state at a charge of −1 misses being stable by 0.13 eV where it comes nearest. In that state, with one unpaired electron and 53% of the atoms' spin on one O and two Ag, it has 3 Ag at 1.93 to 2.06 Å. With so little relaxation the barrier can't be told from noise either. In our tests in GaN, this method's emission peaks were 0.15 to 0.9 eV too low.", "No run was made at a positive charge, since the search stops where PBEsol shows no level of the defect's own for more holes, so such a state isn't ruled out. That near the conduction-band bottom, and at so high a charge, (0/−2) may not lie in the gap at all, given the error of the correction for the cell's size. Not every starting structure settled in the search for a distortion that traps a hole at a charge of −2, so a lower state at a charge of −1 may have been missed.", "The level (0/−2) lies inside r²SCAN's own conduction band, and would leave the gap if it moved with that edge to HSE06's. Each charge's spin was chosen at a k-point that splits degenerate levels, and in PBEsol unless another came close there, so a higher one may be the true one. Only its likeliest places were calculated, so a lower one may have been missed. Only the nearest neighbours are listed, so longer bonds may be left out. The host's Co may turn high-spin beside a defect, which wasn't sought, so lower states may have been missed. HSE06 may make the gap of a non-magnetic compound of Co far too wide, as it does pyrite's by over 1 eV, so levels may lie nearer one edge or both than is given. The edges' error also passes into the formation energies of charged states, and of those with a shallow or localised carrier."], "on_the_method": {"known_error": "This sort of defect wasn't checked systematically, but donors' levels deeper than 0.1 eV were 0.4 eV from measured ones on average, and anion vacancies' 0.6 eV; formation energies were 0.5 eV off for Schottky and Frenkel pairs, nearly all in halides, and a like calculation of neutral oxygen vacancies was 0.8 eV off."}}, "run_times": {"this_property": ["Our DFT code, r²SCAN single point (16 atoms, 64 k-points): 5 s on 4 vCPUs (AMD EPYC).", "Our DFT code, HSE06 single point with band energies (16 atoms, 200 k-points, bands at 4 k-points): 2.2 min on 16 vCPUs (Intel Xeon).", "Our DFT code, r²SCAN single point with band energies (16 atoms, 200 k-points, bands at 4 k-points): 9 s on 4 vCPUs (AMD EPYC).", "Our DFT code, r²SCAN DFPT Γ-point phonons, permittivity and Born charges with their ground state (16 atoms, 242 k-points, further k-points of its own for the field's response): 3.3 min on 16 vCPUs (Intel Xeon).", "pydefect, finite-size charge corrections, 8 runs: 2 to 3 s each on 4 vCPUs, summing to 19 s.", "Its runs, timed or not, include those on the perfect crystal, and any on an element, but not those behind its hull of competing phases."]}}